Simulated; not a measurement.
{"formula": "BaGa2As2O7", "space_group": "R32", "property": "electric field gradients and quadrupole couplings", "method": {"name": "r²SCAN", "program": "dft", "known_error": "In our tests on 74 crystals, 83 quadrupole couplings of various elements lay typically 10% from the measured ones, and within 25% four times in five, though small ones can be far off."}, "notes": ["The gradients are for atoms at rest. Vzz is the tensor's principal value of largest size. A coupling is the size of eQVzz/h, for the isotope's tabulated quadrupole moment Q (Stone, IAEA, INDC(NDS)-0833, 2021). A site's number counts its element's sites in the structure's order.", "The remaining notes are on the crystal's structure and ground state.", "The gap in r²SCAN is typically 20 to 30% too narrow, by our tests."], "values": {"sites": {"Ba": {"Vzz_1e21_V_per_m2": -2.65, "asymmetry": 0.0, "isotope": "137Ba", "quadrupole_coupling_size_MHz": 15.1, "highest_NQR_line_MHz": 7.56}, "Ga": {"Vzz_1e21_V_per_m2": -4.15, "asymmetry": 0.0, "isotope": "69Ga", "quadrupole_coupling_size_MHz": 17.1, "highest_NQR_line_MHz": 8.57}, "As": {"Vzz_1e21_V_per_m2": -25.8, "asymmetry": 0.0, "Vzz_axis": "along c", "isotope": "75As", "quadrupole_coupling_size_MHz": 194, "highest_NQR_line_MHz": 97.0}, "O1": {"Vzz_1e21_V_per_m2": 11.6, "asymmetry": 0.0, "isotope": "17O", "quadrupole_coupling_size_MHz": 7.17, "highest_NQR_line_MHz": 2.15}, "O2": {"Vzz_1e21_V_per_m2": 8.69, "asymmetry": 0.72, "isotope": "17O", "quadrupole_coupling_size_MHz": 5.38, "highest_NQR_line_MHz": 1.49}}}, "structure": {"cell": {"a": 5.357, "c": 25.048}, "sites": [["Ba", "3a", 0, 0, 0], ["Ga", "6c", 0, 0, 0.4296], ["As", "6c", 0, 0, 0.2302], ["O", "3b", 0, 0, 0.5], ["O", "18f", 0.019, 0.5953, 0.9336]], "relaxed_in": "r²SCAN", "starting_structure": "a calculated one, made by putting other elements into a structure from the Materials Project or the Crystallography Open Database and relaxing it with the learned potential PET-OMat"}, "ground_state": {"method": "r²SCAN", "program": "dft", "energy_above_hull_meV_per_atom": 0, "magnetic_order": "none"}, "notes_on_the_results": {"notes": ["By Löwdin's projections, As's p orbital along the axis of Vzz holds 0.99 electrons, and the two across it 0.58 each on average. These counts move charge from anions to cations, so they compare only between sites with like neighbours, and to about 0.03 electron. In our tests such counts followed large changes of a gradient, but not always those of about 10%."]}, "run_times": {"this_property": ["r²SCAN single point with electric field gradients (12 atoms, 196 k-points): 34 s on 4 vCPUs (Intel Xeon).", "r²SCAN single point (12 atoms, 196 k-points): 46 s on 4 vCPUs (Intel Xeon).", "Together these used 5.3 vCPU-minutes."]}}